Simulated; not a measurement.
{"formula": "Mo2N", "space_group": "R-3m", "property": "relaxed structure and formation energy", "method": {"name": "r²SCAN", "program": "dft", "known_error": "On compounds other than oxides and halides in our tests, it missed measured formation enthalpies by 0.06 eV per atom and volumes by 1.6% on average. Its competing phases and elements may have used one too. Put on one zero, their energies agreed within 0.13 meV per atom in nine of ten, but about one magnetic run in fifty ended in another state."}, "notes": ["A learned potential took the relaxation's first steps, and DFT finished it. No distortion of lower symmetry was looked for, except any that an order of spins or orbitals brings, so the crystal may be unstable against one.", "The hull is built from a list of measured and predicted phases of these elements, in the same method. Most of those were relaxed by a learned potential and then loosely by DFT, which in a few left the potential's cell as it was.", "In our tests the cohesive energies of 22 transition metals missed by 0.4 eV per atom on average, and a compound carries its elements' errors in proportion.", "The states at the Fermi level are averaged over about 0.1 eV.", "The formation energy is relative to bcc Mo and N₂ molecules.", "The relaxed crystal is itself among the listed phases, one from the Materials Project."], "values": {"formation_energy_eV_per_atom": -0.303, "energy_above_hull_meV_per_atom": 60, "cohesive_energy_eV_per_atom": 5.65, "band_gap_eV": 0.0, "states_at_fermi_level_per_eV_per_atom": 0.53, "unenhanced_sommerfeld_coefficient_mJ_per_K2_per_mol_of_atoms": 1.26, "density_g_per_cm3": 9.53, "volume_Å3_per_atom": 11.95, "magnetic_order": "none", "dimensions_of_bonding": 3, "is_polar": false, "nearest_neighbours_Å": {"Mo–N": 2.15}, "neighbours": {"Mo": "3 N at 2.15 Å and 12 Mo (3 at 2.82, 6 at 2.88 and 3 at 3.18 Å)", "N": "6 Mo at 2.15 Å [NMo₆ octahedron, angles 84 to 96°]"}, "lowest_mixture_of_other_formulas": [{"formula": "Mo5N6", "space_group": "P6_3/mcm", "share_of_atoms": 0.611, "formation_energy_eV_per_atom": -0.595, "structure_is_by_analogy": true}, {"formula": "Mo", "share_of_atoms": 0.389}], "energy_above_that_mixture_meV_per_atom": 60}, "measured": ["Measured on Mo2N (phase not stated): band gap 0 eV (a metal, no gap).", "Measured on Mo2N (cubic, Fm-3m): density 9.46 g/cm³ (298 K).", "Measured on Mo2N (phase not stated): density 9.46 g/cm³.", "Measured on Mo2N (I41/amd): formation enthalpy -69.61 kJ/mol (powder, 298 K, combustion calorimetry).", "Measured on Mo2N (phase not stated): formation enthalpy -19.5 kcal/mol (298.15 K, combustion calorimetry).", "Measured on Mo2N (phase not stated): formation enthalpy -19.5 kcal/mol, or -0.2819 eV/atom (298 K).", "Measured on Mo2N (I41/amd): volume 11.76 Å³/atom (diffraction)."], "structure": {"cell": {"a": 2.88, "c": 14.975}, "sites": [["Mo", "6c", 0, 0, 0.2428], ["N", "3a", 0, 0, 0]], "relaxed_in": "r²SCAN", "before_relaxation": {"source": "a calculated one from the Materials Project", "space_group": "R-3m", "cell": {"a": 2.882, "c": 15.006}, "sites": [["Mo", "6c", 0, 0, 0.2429], ["N", "3a", 0, 0, 0]]}}, "notes_on_the_results": {"notes": ["Another structure of this formula, one built by analogy with a form of Tc₂N, in space group P6_3/mmc, lies 41 meV per atom below the crystal. That structure has a formation energy of −0.344 eV per atom and 12.0 Å³ per atom, and is listed with 6 atoms in its primitive cell. On its own mesh of k-points, that structure's gap is zero in r²SCAN.", "Another structure of this formula, a measured one (COD 1541975) in space group I4_1/amd, lies 15 meV per atom below the crystal.", "No lower state came from starting with parallel spins."]}, "run_times": {"relaxation_and_ground_state": ["The learned potential PET-MAD, first guess at the structure, which DFT may not use (3 atoms): 18 s on 4 vCPUs (AMD EPYC).", "r²SCAN single point, 4 runs (3 atoms): from 5 s (864 k-points, light settings) to 7 s (864 k-points, spin-polarised, light settings) on 4 vCPUs (AMD EPYC), summing to 23 s.", "r²SCAN relaxation (3 atoms, 1,323 k-points, 7 steps): 10 s on 4 vCPUs (AMD EPYC).", "r²SCAN relaxation (3 atoms, 6,250 k-points, 4 steps): 8 s on 16 vCPUs (AMD EPYC).", "r²SCAN single point with band energies (3 atoms, 1,372 k-points, bands at 610 k-points): 8 s on 4 vCPUs (AMD EPYC).", "Together these used 6.1 vCPU-minutes."]}}